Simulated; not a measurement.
{"formula": "GaN", "space_group": "P6_3mc", "property": "a dopant's or impurity's charge states, levels and formation energy", "of": {"defect": "interstitial Li"}, "series": ["Guests between the atoms in GaN (P6_3mc)", "Li between the atoms in different crystals"], "results": {"r²SCAN": {"method": {"name": "r²SCAN supercell at one k-point, searched from several starting structures in PBEsol, corrected for its size, and set against HSE06's band edges, with the energies of the states that are stable or nearly so from a larger supercell of 140 atoms", "program": "VASP 6.6.1 for the supercells and the alignment of the band edges, and our DFT code for the host's permittivities, gap in HSE06 and competing phases, with our own scripts for the search, the relaxations and the size correction", "known_error": "As it's run here, against 10 measured levels of interstitials (all in Si or Ge), this method was 0.08 eV off on average, or 7% of the gap (18% at worst), where guessing mid-gap is 27% off. Any that it didn't find in the gap (2) count as at its edge. That passed our mark. The tests of the method as it's run here weren't blind: the calculation, and our rules for which values count, were refined after results on those cases had been seen, though nothing was fitted to them. Formation energies were checked only for 8 interstitial 3d metals in Si, and were 0.43 eV (16%) from measured ones on average, and mostly too low.", "formation_energies": "They are VASP's, all lowered by 0.03 eV, which is our DFT code's difference from it on single points at a charge of +1, each with its own elements. That is because VASP's PAW files here are lighter."}, "values": {"host_band_gap_in_HSE06_eV": 3.21, "stable_charges": [1, 0], "transition_levels": [{"charges": "+1/0", "rests_on": "a hydrogen-like model with r²SCAN's band mass", "above_valence_band_eV": 3.19, "below_conduction_band_eV": 0.03, "kind": "shallow donor"}], "formation_energy_with_fermi_level_at_valence_band_top_eV": {"+1": -0.82, "0": 2.37}, "formation_energy_with_fermi_level_in_mid_gap_eV": 0.79, "growth_for_these_energies": {"favours_the_defect": "most", "chemical_potentials_from_elements_at_0_K_eV": {"Li": -0.54}, "in_equilibrium_with": ["solid Li₁₁Ga₁₂ from our own calculations", "solid Li₃GaN₂ from the Materials Project"]}}, "bader_charges": {"method": "Bader's partition of r²SCAN's density in our DFT code, on VASP's structures and spins, in units of e. They are usually much smaller than formal charges.", "by_the_cell's_charge": {"+1": {"guest": 0.85, "nearest_neighbours": [{"element": "Ga", "count": 3, "mean_charge": 1.63, "in_the_perfect_crystal": 1.67}, {"element": "N", "count": 3, "mean_charge": -1.71, "in_the_perfect_crystal": -1.67}]}}}, "second_code": {"method": "Our DFT code repeated the stable states in r²SCAN as single points on VASP's structures and spins, with its own PAW files and its own energies of the elements. It then searched each for a lower electronic state, with the spin free and the atoms held. The structures, the band edges, any change in a larger supercell and any hydrogen-like estimate are taken from the first calculation, so those aren't checked.", "formation_energy_from_the_elements_in_mid_gap": {"VASP_eV": 0.28, "dft_eV": 0.25, "difference_as_percent": -10.1}, "search_by_charge": {"+1": "It found no state more than 0.05 eV lower."}}}, "HSE06": {"method": {"name": "HSE06 supercell at one k-point, with the atoms relaxed from where r²SCAN left them after a search in PBEsol, and corrected for its size, with r²SCAN's changes of energy in a larger supercell of 140 atoms", "program": "Our DFT code, after the semilocal runs in VASP 6.6.1, with our own scripts for the search, the relaxations and the size correction", "known_error": "As it's run here, against 9 measured levels of interstitials (all in Si or Ge), this method was 0.13 eV off on average, or 12% of the gap (28% at worst), where guessing mid-gap is 26% off. Any that it didn't find in the gap (2) count as at its edge. That missed our pass mark, since it lacked over a fifth of the levels. It gave no value for 1 more. The tests of the method as it's run here weren't blind: the calculation, and our rules for which values count, were refined after results on those cases had been seen, though nothing was fitted to them."}, "values": {"host_band_gap_eV": 3.21, "stable_charges": [1, 0], "transition_levels": [{"charges": "+1/0", "rests_on": "a hydrogen-like model with r²SCAN's band mass", "above_valence_band_eV": 3.19, "below_conduction_band_eV": 0.03, "kind": "shallow donor"}]}}, "DD-RSH-CAM": {"method": {"name": "DD-RSH-CAM supercell at one k-point, with the atoms relaxed from where r²SCAN left them after a search in PBEsol, and corrected for its size, with r²SCAN's changes of energy in a larger supercell of 140 atoms", "program": "Our DFT code, after the semilocal runs in VASP 6.6.1, with our own scripts for the search, the relaxations and the size correction", "known_error": "As it's run here, against 9 measured levels of interstitials (all in Si or Ge), this method was 0.23 eV off on average, or 20% of the gap (54% at worst), and mostly too high, where guessing mid-gap is 26% off. Any that it didn't find in the gap (2) count as at its edge. That missed our pass mark, since it lacked over a fifth of the levels. It gave no value for 1 more. The tests of the method as it's run here weren't blind: the calculation, and our rules for which values count, were refined after results on those cases had been seen, though nothing was fitted to them."}, "values": {"host_band_gap_eV": 3.63, "stable_charges": [1, 0], "transition_levels": [{"charges": "+1/0", "rests_on": "a hydrogen-like model with r²SCAN's band mass", "above_valence_band_eV": 3.61, "below_conduction_band_eV": 0.03, "kind": "shallow donor"}]}}}, "agreement": "The functionals r²SCAN, HSE06 and DD-RSH-CAM agree that this defect can turn positive (a donor level), and that it is stable at a charge of +1 and 0. A level counts here however deep it is, and needn't dope the crystal. The one level that can be compared is (+1/0): r²SCAN, HSE06 and DD-RSH-CAM make it shallow by the same hydrogen-like model, and differ by under 1% of the gap. These results aren't independent: the hybrids start from r²SCAN's structures and spins, or from each other's, and try no other charge, and r²SCAN takes HSE06's band edges.", "formation_energy_from_the_elements_in_mid_gap": {"about": "The guest comes from its element at 0 K, and any atom that it replaces returns to its own, so no compound limits their chemical potentials. The Fermi level is in the middle of HSE06's gap, and each method has its own lowest charge there. The elements have r²SCAN's structures and magnetic orders in each method, but for weak moments and moves worth under 0.05 eV, and any change that r²SCAN found in a larger supercell is added in each. Unless it's noted otherwise, the r²SCAN and rev-vdW-DF2 values are VASP's, shifted by our DFT code's difference from it on single points in r²SCAN. The HSE06 value comes from the same code and supercells as its levels, with no dispersion forces. The rev-vdW-DF2 value comes from single points in VASP on r²SCAN's structures and spins, at each charge within 0.5 eV of the lowest in r²SCAN. HSE06's and rev-vdW-DF2's formation energies haven't been checked against measurements.", "r²SCAN": {"program": "VASP, shifted towards our DFT code", "charge": 1, "energy_eV": 0.25}, "HSE06": {"program": "our DFT code", "charge": 1, "energy_eV": 0.29, "by_charge_with_fermi_level_at_valence_band_top_eV": {"+1": -1.31}}, "rev-vdW-DF2": {"program": "VASP, shifted towards our DFT code", "charge": 1, "energy_eV": 0.3}, "agreement": {"on_the_sign": "they agree", "spread_eV": 0.05, "spread_as_percent_of_the_mean_size": 18}}, "explaining_quantities": {"about": "These are for the first supercell, and the charges that came out stable, except those whose energy is only an estimate. Each functional relaxes from the last one's structure, and stops once it's predicted to gain under 8 meV more (16 in r²SCAN, after its first step), so distances may be a few hundredths of an Å off its own minimum, or still the last one's. One k-point can split bonds that should be equal, by as much as 6% for a soft centre in a narrow gap, and so a splitting of that size doesn't show a real distortion. A guest's move off its site may be false too. Orbitals are Kohn–Sham ones at the supercell's one k-point, which misses the band edges, and count from that functional's own valence-band top with no correction for the cell's charge, so they aren't transition levels. The nearest atoms needn't all be bonded.", "host_band_edges_on_r²SCAN's_structure_with_the_mean_potentials_aligned": {"r²SCAN": {"valence_band_top_eV": 0.0, "conduction_band_bottom_eV": 2.33}, "HSE06": {"valence_band_top_eV": -0.56, "conduction_band_bottom_eV": 2.65}}, "host_static_permittivity_in_r²SCAN_principal_values": [9.6, 9.6, 10.6], "r²SCAN": {"moments_and_shares": "within VASP's atomic spheres", "by_charge": {"+1": {"no_atom_moved_in_this_functional": true, "nearest_atoms_Å": {"N": [1.94, 1.95, 1.95], "Ga": [2.3, 2.31, 2.32, 2.4, 2.4, 2.4]}, "largest_move_of_a_host_atom_Å": 0.12, "the_cell's_moment_μB": 0, "highest_filled_orbital": {"eV": -0.21, "percent_on_the_guest": 0}, "lowest_empty_orbital": {"eV": 3.27, "percent_on_the_guest": 0}}}}, "HSE06": {"moments_and_shares": "Hirshfeld's and Voronoi's, in our DFT code", "by_charge": {"+1": {"nearest_atoms_Å": {"N": [1.94, 1.95, 1.95], "Ga": [2.3, 2.31, 2.31, 2.39, 2.39, 2.4]}, "largest_move_of_a_host_atom_Å": 0.12, "the_cell's_moment_μB": 0, "highest_filled_orbital": {"eV": -0.25, "percent_on_the_guest": 0}, "lowest_empty_orbital": {"eV": 4.18, "percent_on_the_guest": 1}}}}, "DD-RSH-CAM": {"moments_and_shares": "Hirshfeld's and Voronoi's, in our DFT code", "by_charge": {"+1": {"nearest_atoms_Å": {"N": [1.94, 1.95, 1.95], "Ga": [2.3, 2.31, 2.32, 2.39, 2.39, 2.4]}, "largest_move_of_a_host_atom_Å": 0.12, "the_cell's_moment_μB": 0, "highest_filled_orbital": {"eV": -0.27, "percent_on_the_guest": 0}, "lowest_empty_orbital": {"eV": 4.7, "percent_on_the_guest": 1}}}}}, "structure": {"host": {"relaxed_in": "r²SCAN", "relaxed_by": "our DFT code", "cell": {"a": 3.184, "c": 5.184}, "sites": [["Ga", "2b", "1/3", "2/3", 0], ["N", "2b", "1/3", "2/3", 0.3768]], "starting_structure": "a calculated one from the Materials Project"}, "defect_in_r²SCAN": {"supercell_vectors_Å": [[9.552, 0.0, 0.0], [4.776, 8.272, 0.0], [0.0, 0.0, 10.369]], "the_16_nearest_atoms_from_the_guest_by_charge_Å": {"+1": [["N", -1.56, -0.9, 0.73], ["N", 1.57, -0.9, 0.73], ["N", 0.0, 1.81, 0.73], ["Ga", -1.66, -0.95, -1.27], ["Ga", 1.68, -0.95, -1.27], ["Ga", 0.01, 1.94, -1.27], ["Ga", 0.0, -1.9, 1.45], ["Ga", -1.65, 0.96, 1.45], ["Ga", 1.65, 0.96, 1.45], ["N", 0.01, -1.81, -1.82], ["N", -1.57, 0.92, -1.82], ["N", 1.59, 0.92, -1.82], ["N", 0.0, -3.69, 0.75], ["N", -3.2, 1.85, 0.75], ["N", 3.2, 1.85, 0.75], ["N", 0.01, -1.83, 3.38]]}}}, "notes": {"on all the methods": ["Charges from +1 to −1 were calculated, in a supercell of 72 atoms whose images lie 9.6 Å apart. There, at one mean-value k-point, away from Γ, VASP relaxed 20 defect structures with PBEsol, and then, with r²SCAN, the best at each charge that the defect held. A relaxation stops, often at its first step in the second functional, once it is predicted to gain under 4 meV more in the first or 8 meV in the second (16 after its first step), and that gain is counted. One that runs out of steps may have up to 50 meV left. The size correction (after Kumagai and Oba) uses a static permittivity of 9.6 to 10.6 by axis. Of the structures in PBEsol, 12 began from random places, at a charge of +1. Where PBEsol left other forms near the best there, the lowest few were relaxed in r²SCAN too. That stage found no clearly lower state that is counted.", "At a charge of +1, it has 3 N at 1.95 Å and 3 Ga at 2.31 Å.", "Only its likeliest places and some random ones were calculated, so a lower one may have been missed.", "A guest that takes a host atom's site, and leaves that atom between the others, can count as this defect too, but the search often misses such forms. The values aren't compared with those of the two as separate defects, which may cost less.", "Only the nearest neighbours are listed, so longer bonds may be left out.", "Every value leaves out spin–orbit coupling, which in r²SCAN hardly changes the host's gap.", "The host was relaxed with its symmetry kept. On a coarser k-mesh that both codes took, VASP's gap with the supercell's PAW files differs from our DFT code's in HSE06 by −0.009 eV (−0.3%), and in DD-RSH-CAM by −0.003 eV (−0.1%).", "DD-RSH-CAM's share of exact exchange comes from the electronic permittivity in r²SCAN, and wasn't made self-consistent. Fitted to the screening in the random-phase approximation on r²SCAN's bands, its inverse range is 1.44 Å⁻¹.", "The search can still miss a lower structure. In 91 settled defects of a random sample, twelve further random starting structures at each charge that they held lowered the least energy at some Fermi level by over 0.1 eV in 11, in r²SCAN's first supercell. The median of those falls was 0.4 eV (17% of the gap), and the largest 1.9 eV. Counting unstable charges too, 27 of 424 states fell by over 0.1 eV. This record's values include no such further random structures.", "To scale any error here, 0.1 eV is 3.1% of this crystal's gap in HSE06. The tests and other runs of ours that the methods' notes cite mostly used earlier builds of the programs."], "on r²SCAN": ["Aligned by the mean electrostatic potential, HSE06's valence-band top lies 0.56 eV below r²SCAN's, and its conduction-band bottom 0.32 eV above r²SCAN's, whose gap is 2.33 eV with the supercell's settings. Unless it is said below, a deep level stays put while those edges move, so its depth changes by that edge's shift.", "With r²SCAN, VASP also relaxed the states that are stable or nearly so in a larger supercell, of 140 atoms whose images lie 12.2 Å apart, and corrected them likewise. That changed their energies by −0.02 eV at +1. The results include those changes, while the structures are the first cell's. Any other charge takes the change of the nearest one that was repeated. Counting from the valence-band top, the first cell alone gave (+1/0) shallow, about 0.026 eV from the conduction-band bottom by a hydrogen-like model.", "The level (+1/0) is shallow: no deeper state of its electron was found by a search that began in PBEsol, and a hydrogen-like model with a calculated band mass of 0.19 free-electron masses binds it by roughly 0.026 eV.", "From its element at 0 K, whatever else that would form, it costs 0.54 eV less.", "N₂ is taken as no richer than at 1000 K and 1 bar, and all else is at 0 K. With the Fermi level less than 0.82 eV above the valence-band top its energy is below zero, so it would form until it had pushed the Fermi level back.", "HSE06 often makes so wide a gap too narrow, by a few tenths of an eV or, in the widest, by over 2 eV, so levels may lie further from one edge or both than is given, and one just inside the true gap may be missed. The edges' error also passes into the formation energies of charged states, and of those with a shallow or localised carrier.", "The chemical potentials rest on energies at 0 K in r²SCAN, by our DFT code, of the elements, the host and any competing phases, each relaxed within its symmetry and searched for lower magnetic states in small cells. Those phases were picked from lists of known and predicted crystals by earlier calculations and learned potentials' estimates, so one may have been missed. Unmeasured cells that seem to be only the host with a little of the guest weren't counted.", "The potentials depend on a compound of which our lists have no measured structure. If it isn't really so stable, the defect would usually cost less."], "on HSE06": ["Our DFT code then relaxed the perfect cell and two of the defect's structures in HSE06, on the same lattice. The perfect cell's atoms hardly moved. The valence-band top and the gap of 3.21 eV are HSE06's by our DFT code for the crystal's own cell, whose atoms were relaxed likewise, but on a k-mesh and with its symmetry kept. That hardly changed the gap.", "At each structure's end our DFT code searched for a lower electronic state, with the net spin free. The atoms were held in that search, so it can miss a state that is lower only once they have moved. For the states that count it found none more than 0.03 eV lower.", "With r²SCAN, VASP also relaxed the states that are stable or nearly so in a larger supercell, of 140 atoms whose images lie 12.2 Å apart, and corrected them likewise. That changed their energies by −0.02 eV at +1. HSE06 wasn't run in that cell, and its energies at those charges are given the same changes. Any other charge takes the change of the nearest one that was repeated.", "As the Fermi level rises through the gap, the defect's charge goes from +1 to 0. (+1/0) is shallow: no deeper state of its electron was found, and a hydrogen-like model with a calculated band mass of 0.19 free-electron masses binds it by roughly 0.026 eV. No negative state was found to be stable in the gap.", "Counting from the valence-band top, the study from r²SCAN's energies, in the same gap, has (+1/0) shallow, about 0.026 eV from the conduction-band bottom by a hydrogen-like model.", "In HSE06 some of the charge is in a band at a charge of 0, so that state is left out.", "The defect's own relaxation in HSE06 gained 0.01 eV at +1.", "These further numbers aren't settled. A state at a charge of 0 isn't counted, since some of the charge is in a band. If it is counted, then by HSE06's own states, at +1 and 0, (+1/0) lies 0.66 eV inside the conduction band. The energy of so spread an electron depends on the cell. At its one k-point, the perfect crystal's lowest empty level lies 1.03 eV above the conduction-band bottom, and the electron gains up to 0.16 eV by exchange with itself.", "A shallow level's depth isn't the hybrid's own, since the model takes the mass and permittivity that the study in r²SCAN used. HSE06 often makes so wide a gap too narrow, by a few tenths of an eV or, in the widest, by over 2 eV, so levels may lie further from one edge or both than is given, and one just inside the true gap may be missed."], "on DD-RSH-CAM": ["Our DFT code then relaxed the perfect cell and two of the defect's structures in DD-RSH-CAM, on the same lattice. The perfect cell's atoms hardly moved. The valence-band top and the gap of 3.63 eV are DD-RSH-CAM's by our DFT code for the crystal's own cell, whose atoms were relaxed likewise, but on a k-mesh and with its symmetry kept. That hardly changed the gap. DD-RSH-CAM's share of exact exchange falls from 100% at short range to 18% at long range, which is the inverse of the crystal's electronic permittivity, and is half way between at 0.3 Å.", "At each structure's end our DFT code searched for a lower electronic state, with the net spin free. The atoms were held in that search, so it can miss a state that is lower only once they have moved. For the states that count it found none more than 0.03 eV lower.", "With r²SCAN, VASP also relaxed the states that are stable or nearly so in a larger supercell, of 140 atoms whose images lie 12.2 Å apart, and corrected them likewise. That changed their energies by −0.02 eV at +1. DD-RSH-CAM wasn't run in that cell, and its energies at those charges are given the same changes. Any other charge takes the change of the nearest one that was repeated.", "As the Fermi level rises through the gap, the defect's charge goes from +1 to 0. (+1/0) is shallow: no deeper state of its electron was found, and a hydrogen-like model with a calculated band mass of 0.19 free-electron masses binds it by roughly 0.026 eV. No negative state was found to be stable in the gap.", "Counting from the valence-band top, the study from r²SCAN's energies, in HSE06's gap of 3.2 eV, has (+1/0) shallow, about 0.026 eV from the conduction-band bottom by a hydrogen-like model.", "In DD-RSH-CAM some of the charge is in a band at a charge of 0, so that state is left out.", "The defect's own relaxation in DD-RSH-CAM gained 0.01 eV at +1.", "These further numbers aren't settled. A state at a charge of 0 isn't counted, since some of the charge is in a band. If it is counted, then by DD-RSH-CAM's own states, at +1 and 0, (+1/0) lies 0.55 eV inside the conduction band. The energy of so spread an electron depends on the cell. At its one k-point, the perfect crystal's lowest empty level lies 1.14 eV above the conduction-band bottom, and the electron gains up to 0.35 eV by exchange with itself.", "A shallow level's depth isn't the hybrid's own, since the model takes the mass and permittivity that the study in r²SCAN used."]}, "run_times": ["HSE06 single point, with a search for lower states, in our DFT code (72 atoms): 16 s on one H200.", "HSE06 relaxation, with a search for lower states, in our DFT code, 3 runs (72 to 73 atoms): 14 to 24 s each on one H200.", "HSE06 band edges of the host in our DFT code (4 atoms): 6 s on 16 vCPUs (AMD EPYC).", "HSE06 relaxation of the host's own cell in our DFT code (4 atoms): 14 s on 8 vCPUs (Intel Xeon).", "HSE06 band edges of the host in our DFT code (4 atoms): 13 s on 8 vCPUs (AMD EPYC).", "DD-RSH-CAM single point, with a search for lower states, in our DFT code (72 atoms): 29 s on one H200.", "DD-RSH-CAM relaxation, with a search for lower states, in our DFT code, 3 runs (72 to 73 atoms): 16 to 29 s each on one H200.", "DD-RSH-CAM band edges of the host in our DFT code (4 atoms): 7 s on 16 vCPUs (AMD EPYC).", "DD-RSH-CAM relaxation of the host's own cell in our DFT code (4 atoms): 15 s on 8 vCPUs (AMD EPYC).", "DD-RSH-CAM band edges of the host in our DFT code (4 atoms): 21 s on 8 vCPUs (Intel Xeon).", "HSE06 single point of a reference in our DFT code (1 atoms): 15 s on 8 vCPUs (Intel Xeon).", "r²SCAN single point, with a search for lower states, in our DFT code, 2 runs (72 to 73 atoms): 54 to 65 s each on 8 vCPUs (AMD EPYC).", "r²SCAN single point of a reference in our DFT code (1 atoms): 6 s on 8 vCPUs (Intel Xeon)."]}